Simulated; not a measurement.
{"formula": "FeRuAl2", "space_group": "P2/m", "property": "magnetic moments under pressure", "method": {"name": "r²SCAN, from cells of slightly less and more volume with the shape and atoms relaxed, at 0 K", "program": "dft", "known_error": "In our tests of r²SCAN on three strongly magnetic metals, the net moment's fall with pressure was within 12% of the measured one in two of them, but three times too small in YFe₂, and in 29 crystals whose d ln m/d ln V was 1 or more, another meta-GGA found no magnetic order in half, and typically differed by a factor of two in the rest."}, "notes": ["The remaining notes are on the crystal's structure and ground state.", "r²SCAN puts the magnetic metals Cr, Fe and Co too low in energy beside many of their compounds, so one that has been made can seem unstable, most of all where that element is among its competing phases.", "r²SCAN can give a metal moments that are too large, or that the real one lacks, and can choose the wrong order."], "caution": "The crystal's structure or ground state is in some doubt; see the notes after the results.", "structure": {"cell": {"a": 4.127, "b": 3.02, "c": 8.382, "beta": 93.89}, "sites": [["Fe", "2m", 0.2118, 0, 0.1141], ["Ru", "2m", 0.2707, 0, 0.6336], ["Al", "2n", 0.2315, 0.5, 0.3812], ["Al", "2n", 0.2805, 0.5, 0.8701]], "relaxed_in": "r²SCAN", "starting_structure": "a calculated one from the Alexandria database"}, "values": {"log_moment_slope_with_log_volume": 1.41, "hydrostatic_bulk_modulus_GPa": 159}, "ground_state": {"method": "r²SCAN", "program": "dft", "energy_above_hull_meV_per_atom": 80, "magnetic_order": "antiferromagnetic"}, "notes_on_the_results": {"notes": ["With 2% less and more volume (steps of 0.02 in ln V), and the shape and atoms relaxed, in the same magnetic order, the pressure changes by +3.33 and −3.03 GPa, which is a bulk modulus of 159 GPa. Each 1% of volume changes a by 0.30%, b by 0.30% and c by 0.41%, and the angles too.", "The integral of the spin density's size, which is 0.66 μB per atom, changes by −2.82% when squeezed and by +2.80% when stretched, so d ln m/d ln V is 1.41.", "The remaining notes are on the crystal's structure and ground state.", "The crystal's relaxation began in space group Pmma with 8 atoms in the primitive cell, and didn't keep that symmetry.", "Against the structure on which the magnetic orders were first compared, the lowest one's relaxation strains the crystal by up to 5.0% and shifts atoms by up to 0.17 Å."]}, "run_times": {"this_property": ["r²SCAN relaxation in a fixed cell, 9 runs (16 atoms, 384 k-points, spin-polarised): from 38 s (2 steps) to 1.9 min (3 steps) on 16 vCPUs (Intel Xeon), summing to 12 min."]}}